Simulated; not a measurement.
{"material": "amorphous La₅₆Al₃₃Zr₁₁ oxide", "nominal_atomic_percent": {"Al": 12.92, "La": 21.92, "O": 60.86, "Zr": 4.31}, "how_its_cells_were_made": "The learned potential PET-MAD-S 1.6 cooled 6 melts of about 100 atoms (starting temperature 3700 to 4000 K) at 82 to 87 K/ps, with its pressure corrected to DFT's, to 45% of their starting temperature, and then to 300 K in a few ps. VASP, in r²SCAN+rVV10 without spin, then relaxed each glass's atoms and volume at 0 K. Springs kept the hot anions from pairing. So fast a quench leaves more disorder than a real glass has, and the composition may really crystallise or unmix.", "cell": "Number 4 of 6. One cell's values scatter about the glass's.", "atoms_in_the_cell": {"Al": 13, "La": 23, "O": 62, "Zr": 4}, "structure": {"method": "A learned potential's quench, last relaxed in r²SCAN+rVV10 by our DFT code.", "cubic_cell_side_angstrom": 11.589, "positions_angstrom": {"Al": [[2.09, 0.55, 10.92], [7.57, 1.03, 10.27], [6.54, 9.52, 11.31], [1.75, 2.56, 9.05], [2.89, 9.62, 3.63], [11.43, 10.39, 3.63], [7.37, 11.08, 3.62], [4.64, 4.06, 2.91], [4.15, 6.75, 7.19], [3.66, 9.74, 0.68], [4.07, 9.83, 6.47], [9.62, 10.94, 6.06], [1.89, 0.5, 2.2]], "La": [[1.51, 5.74, 8.9], [9.64, 1.82, 3.4], [10.19, 7.04, 7.37], [5.97, 0.86, 1.29], [1.88, 3.75, 4.42], [6.97, 8.36, 7.44], [9.55, 7.26, 11.07], [7.08, 4.54, 1.0], [4.28, 3.57, 7.04], [7.26, 1.44, 6.55], [1.22, 9.46, 9.36], [3.5, 3.6, 11.37], [7.41, 4.9, 8.89], [4.81, 11.44, 8.98], [1.46, 7.23, 5.46], [1.37, 0.18, 6.38], [10.52, 3.92, 11.13], [5.8, 7.68, 2.77], [9.99, 10.59, 0.63], [7.2, 5.04, 5.28], [1.95, 6.56, 1.58], [10.42, 5.38, 3.13], [10.44, 3.45, 6.74]], "O": [[2.96, 1.41, 9.65], [2.85, 10.54, 2.1], [10.51, 7.17, 4.93], [6.71, 1.28, 8.79], [4.51, 3.19, 4.44], [8.46, 6.72, 2.92], [0.31, 5.18, 6.75], [8.9, 5.13, 7.0], [7.2, 2.25, 11.47], [3.62, 10.62, 4.93], [2.89, 3.85, 8.76], [8.5, 5.12, 10.96], [5.8, 6.19, 7.38], [9.35, 3.57, 1.86], [8.37, 7.24, 8.92], [7.45, 7.32, 5.41], [3.24, 8.13, 0.22], [3.12, 5.57, 6.34], [9.83, 2.76, 9.08], [5.37, 9.8, 1.09], [9.18, 0.34, 10.39], [3.07, 4.52, 2.28], [5.88, 5.26, 3.19], [0.19, 11.59, 2.34], [10.91, 5.9, 9.61], [11.0, 11.38, 5.03], [2.41, 1.4, 0.81], [3.94, 8.15, 6.18], [8.19, 9.15, 0.15], [8.54, 3.02, 5.02], [5.63, 10.23, 7.16], [2.42, 1.28, 3.65], [3.1, 10.68, 10.88], [5.91, 6.81, 0.69], [3.43, 8.03, 3.2], [2.57, 2.17, 6.07], [7.2, 9.38, 3.6], [5.41, 4.95, 10.41], [11.28, 3.23, 4.3], [5.69, 8.65, 10.02], [4.89, 1.19, 6.57], [11.16, 8.99, 11.0], [9.14, 9.27, 6.28], [8.08, 0.24, 2.16], [11.26, 5.88, 1.04], [0.44, 0.21, 10.49], [9.43, 0.64, 7.27], [0.84, 7.82, 7.74], [1.1, 5.86, 3.68], [2.82, 5.7, 11.14], [8.39, 0.02, 4.92], [11.52, 10.78, 7.97], [1.07, 3.3, 10.48], [2.91, 10.47, 7.66], [10.09, 9.5, 3.0], [6.57, 3.59, 7.03], [3.57, 7.06, 8.83], [0.56, 1.9, 7.96], [5.87, 0.49, 3.75], [6.5, 11.26, 10.82], [5.21, 3.06, 1.59], [1.24, 9.51, 4.23]], "Zr": [[8.9, 8.22, 4.23], [4.19, 1.15, 4.73], [4.59, 6.9, 10.67], [10.59, 0.81, 8.99]]}}, "density": {"method": "The volume that VASP's r²SCAN+rVV10 gave after the learned potential's quench.", "known_error": "It was 4% from the measured density (root mean square) in 45 oxide glasses and dense films.", "g_per_cm3": 5.23}, "thermal_conductivity": {"method": "Calculated by the harmonic theory of Allen and Feldman, in r²SCAN+rVV10 without spin, by our plane-wave PAW DFT code. That relaxed the cell's atoms again at its volume, to 0.003 eV/Å, and found its force constants by perturbation theory, at 500 eV and Γ. They were interpolated to 4×4×4 wavevectors, with the long-ranged forces of the Born charges. A mode's diffusivity sums its couplings to the others by the heat flux, and we gave that sum's delta function a Gaussian's standard deviation of 0.97 meV, which is four spacings of the lower half of the modes. The modes have Bose–Einstein statistics, and the structure is frozen at every temperature. Anharmonicity, the long free paths of sound waves, any electrons' heat and a film's interfaces are left out.", "known_error": "It usually reads low, and it failed its check on films. For about 55 bulk oxide glasses at room temperature, it gave a median 0.8 of the measured value, and 0.65 to 1.1 for eight in ten. About a quarter of those were measured as diffusivities, which we multiplied by our own heat capacities. For 19 oxide and nitride films the median was 0.8 too, but that range was 0.5 to 1.6, and it predicted the changes between one laboratory's films no better than assuming none. In–Zn and In–Ga–Zn oxides read 0.45 to 0.75, and no oxide of Hf or Zr could be checked. Other temperatures are nearly unchecked, and the cold values can be much lower still, as Si₃N₄'s was at 100 K.", "at_300_k_w_per_m_k": 0.727, "along_x_y_and_z_at_300_k_w_per_m_k": [0.784, 0.695, 0.701], "by_temperature_w_per_m_k": {"100 K": 0.385, "150 K": 0.523, "200 K": 0.618, "250 K": 0.682, "300 K": 0.727, "400 K": 0.781, "500 K": 0.811, "600 K": 0.828}}, "dielectric_response": {"method": "Perturbation theory in r²SCAN+rVV10 by our DFT code, on a shifted 2×2×2 mesh, with the ions' part from the harmonic modes at Γ. One soft mode can dominate that part in a cell.", "known_error": "These weren't themselves checked against measurements. In 356 oxide cells both constants were a median 2% above those of a method in VASP, whose static constant erred by about 25% against measured oxides. That one was 1.6 to 1.8 times too high for five of nine films with much La or Zr, and only 0.4 to 0.6 of the four highest measured constants, those of Nb₂O₅, SrTa₂O₆, LaLuO₃ and a bismuth borate.", "electronic_dielectric_constant": 3.75, "static_dielectric_constant": 20.4, "mean_born_charges_e": {"Al": 2.7, "La": 3.98, "O": -2.35, "Zr": 4.76}}, "run_times": ["r²SCAN+rVV10 relaxation, perturbation theory with a field and Allen–Feldman sums in our DFT code (102 atoms): 654 s on 16 vCPUs (AMD EPYC)."]}